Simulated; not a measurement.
{"series": "Crystals of M(C8H13O3)3 (C8H13O3 is CC([O-])=CC(=O)OC(C)(C)C)", "what_changes": "the metal M, or the crystal's form", "about": "These values are gathered from the members' own records, and the series may have further members that aren't given here. A pair of members is compared in the methods that have both. The methods disagree on it if two put it in opposite orders, each by more than any stated margin, and it's otherwise too close to tell if one is within that margin. Signs are counted likewise. A percentage is null where the mean size is within the margin. Agreement between methods doesn't show that they're right.", "quantities": [{"quantity": "the static energy of sublimation, in kJ/mol", "methods_and_checks": ["Plane-wave PAW DFT in VASP 6.6.1, at 520 eV, without spin–orbit coupling. rev-vdW-DF2 relaxed the crystal, with its cell and in its starting symmetry unless a mode at Γ proved clearly unstable, and the free molecule. r²SCAN-D4, r²SCAN+rVV10 and, in all but the dearest crystals, PBE0-D4 are single points on those structures. The compound is taken to stay this crystal and to evaporate whole: melting, other crystal forms, the loss of a ligand and decomposition weren't calculated, so a value doesn't show that it can be sublimed. In a check against measurements, rev-vdW-DF2 met our marks for enthalpies and temperatures, but missed our mark for changes between like compounds. They're mostly halides, carbonyls, cyclopentadienyls and β-diketonates, with no amide or alkoxide. Some vibrations, single points and gases' shapes were redone after its first scores. On 69 measured crystals the enthalpy's mean error was 13% in rev-vdW-DF2, 13% in r²SCAN-D4, 19% in r²SCAN+rVV10 and 11% in PBE0-D4, with biases of +8%, +3%, +17% and +3%. Part of that is the measurements', as two of one compound differ by 13% on average, in the 39 that have several. In rev-vdW-DF2 the change between 92 like pairs was off by 14 kJ/mol (81% of its mean size), with the right sign in 40 of the 53 changes of 10 kJ/mol or more. On 29, the kelvins at which a measured pressure is reached were off by 8%, 12%, 8% and 12%, in that order of methods, and the pressures by a mean 1.0, 1.6, 1.0 and 1.7 powers of ten. For the 16 metal-organics, hypothetical packings included, log10 of the calculated pressure over the measured one averaged +1.2, +1.9, +0.1 and +2.4, and 9 M(acac)3's entropies of sublimation were 12 to 20% too high, which r²SCAN+rVV10's high enthalpies offset. Hypothetical packings were off by 24% in 25 enthalpies and 15% in 6 temperatures, in rev-vdW-DF2. The worst temperature, ZrBr4's, was off by -44%."], "members": [{"member": "Al(C8H13O3)3 in P2_1/c, COD 2208303", "note": "The relaxed volume is unusually far from the measured one.", "rev-vdW-DF2": 160.2, "r²SCAN-D4": 141.3, "r²SCAN+rVV10": 166.7, "PBE0-D4": 132.7}, {"member": "Sc(C8H13O3)3 in P2_1/c, hypothetical, packed as its analogue in COD 2011456", "rev-vdW-DF2": 161.3, "r²SCAN-D4": 143.0, "r²SCAN+rVV10": 166.8, "PBE0-D4": 136.7}, {"member": "Cr(C8H13O3)3 in P2_1/c, hypothetical, packed as its analogue in COD 2011456", "rev-vdW-DF2": 161.9, "r²SCAN-D4": 144.6, "r²SCAN+rVV10": 169.5, "PBE0-D4": 136.4}, {"member": "Fe(C8H13O3)3 in P2_1/c, COD 2011456", "rev-vdW-DF2": 162.3, "r²SCAN-D4": 144.2, "r²SCAN+rVV10": 168.7, "PBE0-D4": 137.7}, {"member": "Ga(C8H13O3)3 in P2_1/c, hypothetical, packed as its analogue in COD 2208303", "rev-vdW-DF2": 162.0, "r²SCAN-D4": 144.6, "r²SCAN+rVV10": 168.9, "PBE0-D4": 137.0}, {"member": "Rh(C8H13O3)3 in P2_1/c, hypothetical, packed as its analogue in COD 2011456", "rev-vdW-DF2": 160.4, "r²SCAN-D4": 142.8, "r²SCAN+rVV10": 167.6, "PBE0-D4": 135.5}, {"member": "In(C8H13O3)3 in P2_1/c, hypothetical, packed as its analogue in COD 2011456", "rev-vdW-DF2": 163.3, "r²SCAN-D4": 143.8, "r²SCAN+rVV10": 167.8, "PBE0-D4": 138.5}, {"member": "Ir(C8H13O3)3 in P2_1/c, hypothetical, packed as its analogue in COD 2011456", "rev-vdW-DF2": 160.7, "r²SCAN-D4": 142.0, "r²SCAN+rVV10": 167.5, "PBE0-D4": 134.8}], "agreement": {"margin": 2.0, "all methods": {"on_each_member's_sign": {"agree": 8, "disagree": 0}, "on_each_pair's_order": {"agree": 0, "disagree": 0, "too_close_to_tell": 28}}, "r²SCAN-D4 against rev-vdW-DF2": {"on_each_member's_sign": {"agree": 8, "disagree": 0}, "on_each_pair's_order": {"agree": 2, "disagree": 0, "too_close_to_tell": 26}, "mean_difference": -18.2, "mean_absolute_difference_as_percent_of_the_mean_size": 11.3, "mean_absolute_difference_in_changes_between_members_as_percent_of_their_mean_size": null}, "r²SCAN+rVV10 against rev-vdW-DF2": {"on_each_member's_sign": {"agree": 8, "disagree": 0}, "on_each_pair's_order": {"agree": 0, "disagree": 0, "too_close_to_tell": 28}, "mean_difference": 6.42, "mean_absolute_difference_as_percent_of_the_mean_size": 4.0, "mean_absolute_difference_in_changes_between_members_as_percent_of_their_mean_size": null}, "PBE0-D4 against rev-vdW-DF2": {"on_each_member's_sign": {"agree": 8, "disagree": 0}, "on_each_pair's_order": {"agree": 4, "disagree": 0, "too_close_to_tell": 24}, "mean_difference": -25.4, "mean_absolute_difference_as_percent_of_the_mean_size": 15.7, "mean_absolute_difference_in_changes_between_members_as_percent_of_their_mean_size": null}}}]}